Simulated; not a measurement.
{"film": "amorphous In–Ga oxide (In:Ga = 3:1)", "defect": "one added H", "method": "Plane-wave PAW DFT in VASP 6.6.1, with the potentials In_d, Ga_d_GW, Zn, O and H, at 450 eV, in a periodic amorphous cell of about 72 metal atoms, made self-consistent at the one k-point (¼, ¼, ¼). Each run begins with a rough one in PBEsol, which in a charged cell gives a BRMIX warning, as it starts from neutral atoms. Every run is a single point at a structure that r²SCAN relaxed in our DFT code, in a cell that a learned potential had quenched. A defect's structure is a minimum from a search about one site. It needn't be the lowest there, nor its charge the stable one. The cell has one defect for about 100 O, and a uniform background cancels any charge. Its O are matched to the perfect film's by the least movement, which also names any vacant site, and a distance from the defect is from the nearest of that site and its H. r²SCAN and LAK are meta-GGAs, and HSE06 is a screened hybrid. A quadrupole coupling, as NMR sees it, is C_Q = eQV_zz/h, where V_zz is the largest principal value in size of the electric field gradient at the nucleus, with the atoms at rest and no spin. η is that tensor's asymmetry, from 0 to 1, and near 1 the sign of C_Q means little. Q is 2.85783 for ²H, −25.58 for ¹⁷O, 772 for ¹¹⁵In, 107 for ⁷¹Ga and 122 for ⁶⁷Zn, in mb (Pyykkö, Mol. Phys. 116, 1328, 2018), the last good to 8%. The cores are frozen, so their polarisation is left out. The atoms described are any H, any hydroxyl's O, the nearest metal to any H on metal and, where electrons are trapped, the nearby metal or pair of metals whose spheres gain most s electrons in r²SCAN. Beside an H, those must also match the metals that hold the electrons in our DFT code. If that leaves no O or no metal, the most changed one is added, which is that within 4 Å whose 1s level the defect moves most, up or down. In, Ga and Zn count as bonded to O within 2.65, 2.35 and 2.5 Å, and to H within 2.45, 2.2 and 2.25, and H to O within 1.3.", "film's_making": "The film is modelled by 8 cubic, periodic and stoichiometric cells of 180 atoms, with no surface and no hydrogen of their own. A learned potential cooled each from a melt, at 10 K/ps from 1,900 to 700 K, at no pressure. r²SCAN relaxed the cells to zero pressure, though a cube keeps a shear stress of about 1 GPa, and aged them: it put a vacancy (neutral, and +2) or a proton at each O, or a hydride beside each metal atom, relaxed, undid that and relaxed again, and kept any form that was over 0.04 eV lower with no O–O or metal–metal bond. A wider search can still find lower ones. A sputtered or ALD film isn't made so, and its structure may differ.", "known_errors": "Against PySCF's r²SCAN with all electrons in 11 small molecules, the gradients at In, Ga and Zn were on average 10 to 12% too small with the usual potentials, and 2 to 4% with semicore ones, which free the next s and p shells. With either they were about 4% too small at O, and 3% too large at H. In four cells of amorphous InGaZnO₄, semicore potentials raised In's by 10%, Ga's by 9% and Zn's by 4%. No value here is corrected for that. In five defects' cells with the usual potentials, a cutoff of 600 eV or four k-points moved an element's in r²SCAN by under 1% on average. No larger cell was tried, and no second code has repeated a film.", "lab_check": "Against seven measured couplings of Zn, Ga and O in crystalline oxides and hydroxides, r²SCAN's median miss was 20%, which misses our bar of 15%, LAK's 20% and HSE06's 18%. r²SCAN's were 20 to 26% too small at three Ga, 43% at the one Zn, and up to 17% too large at three O. With semicore potentials, which we tried afterwards, its median miss was 18%. We found none at In or H, or in a film.", "series": "Quadrupole couplings: added H atoms in amorphous In–Ga oxide (In:Ga = 3:1)", "cell": {"name": "cell 1, site 87, from a later search", "atoms_with_no_defect": "In54 Ga18 O108", "side_Å": 13.27, "film's_density_g/cm³": 6.51}, "charge": "−1", "hydrogen_is": "H on metal", "atoms_within_4_Å_of_the_defect_or_described_below,_by_their_numbers_in_this_cell,_xyz_in_Å": "H 180: 0.00 0.00 0.00; Ga 68: -0.87 -1.29 0.18; In 35: -1.29 1.97 -0.21; O 122: -0.11 2.10 1.55; O 140: -0.83 1.18 -2.29; O 164: -1.49 -1.81 -1.50; O 145: -2.35 -0.88 1.22; O 87: 0.01 -2.74 0.85; In 34: -0.39 -0.73 -3.00; O 175: 1.40 -1.64 -2.31; In 38: 0.76 0.80 3.07; O 161: 0.44 3.14 -0.88; O 100: -3.03 1.15 -0.95; O 76: 2.60 0.98 -2.17; Ga 54: 2.95 -0.76 -1.85; O 86: 3.25 -1.46 -0.17; O 85: 1.67 -1.15 2.93; In 23: 0.99 2.15 -2.72; O 72: 2.58 1.47 2.08; In 8: 1.69 3.21 0.99", "about_this_form": ["The perfect film here is a lower form of the cell, to which the search for this defect led.", "This form came from a search for H on metal, which usually isn't the lowest at this charge: in r²SCAN a hydroxyl beside a metal–metal bond is often lower.", "The film doesn't go back once this defect is undone, so its changes include a lasting rearrangement."], "nuclei": [{"nucleus": "²H of atom 180", "is": "an H on metal", "neighbours_(and_how_many_O_each_metal_has)": "Ga at 1.57 Å (3 O), In at 2.37 Å (6 O); nearest O at 2.61 and 2.71 Å", "C_Q_MHz": {"r²SCAN": 0.072, "LAK": 0.075, "HSE06": 0.072}, "η": {"r²SCAN": 0.12, "LAK": 0.12, "HSE06": 0.12}}, {"nucleus": "¹⁷O of atom 140", "is": "the most changed O within 4 Å", "neighbours_(and_how_many_O_each_metal_has)": "In at 2.09 Å (5 O), In at 2.11 Å (6 O), In at 2.27 Å (6 O), In at 2.40 Å (6 O)", "from_the_defect_Å": 2.71, "in_the_perfect_film": "In at 2.06 Å (5 O), In at 2.16 Å (5 O), In at 2.18 Å (6 O)", "moved_from_there_Å": 0.42, "in_the_perfect_film_in_r²SCAN": {"C_Q_MHz": 3.6, "η": 0.7}, "C_Q_MHz": {"r²SCAN": -2.05, "LAK": -1.91, "HSE06": -2.15}, "η": {"r²SCAN": 0.58, "LAK": 0.68, "HSE06": 0.51}}, {"nucleus": "⁷¹Ga of atom 68", "is": "the nearest metal to an H on metal", "neighbours": "O at 1.82, 1.85 and 1.87 Å; H at 1.57 Å; nearest metal In at 3.24 Å", "from_the_defect_Å": 1.57, "in_the_perfect_film": "O at 1.83, 1.83, 1.86 and 1.88 Å; nearest metal In at 3.25 Å", "moved_from_there_Å": 0.24, "in_the_perfect_film_in_r²SCAN": {"C_Q_MHz": 16.4, "η": 0.89}, "C_Q_MHz": {"r²SCAN": -16.6, "LAK": -16.4, "HSE06": -16.9}, "η": {"r²SCAN": 0.69, "LAK": 0.7, "HSE06": 0.69}}], "other_atoms_within_4_Å": {"columns": "the atom (and its neighbours), its distance from the defect in Å, C_Q in MHz in the perfect film in r²SCAN, the same here in r²SCAN, LAK and HSE06, and η here in r²SCAN", "rows": ["In 35 (6 O and 1 H, was 6 O) 2.37 -211 -282 -282 -297 0.35", "O 122 (In4, was In2Ga) 2.61 5.38 2.30 2.19 2.38 0.62", "O 164 (InGa2) 2.79 5.38 -4.90 -4.68 -5.04 0.91", "O 145 (In2Ga) 2.79 5.45 5.66 5.26 5.91 0.32", "O 87 (In2Ga) 2.87 -2.16 3.48 3.20 3.72 0.62", "In 34 (5 O) 3.11 202 -206 -204 -218 0.90", "O 175 (In2Ga) 3.16 5.92 5.92 5.45 6.19 0.37", "In 38 (6 O, was 5 O) 3.27 -144 279 274 293 0.28", "O 161 (In3, was In4) 3.29 -3.17 1.83 1.65 1.99 0.70", "O 100 (In2Ga) 3.38 4.72 5.92 5.54 6.16 0.42", "O 76 (In2Ga) 3.52 -4.45 -4.34 -4.02 -4.57 0.92", "Ga 54 (4 O) 3.56 18.1 -15.0 -15.0 -15.7 0.80", "O 86 (In2Ga) 3.56 5.46 5.50 5.15 5.70 0.20", "O 85 (In3) 3.56 5.15 5.31 5.01 5.56 0.49", "In 23 (6 O, was 5 O) 3.61 374 215 213 226 0.53", "O 72 (In4, was In3) 3.63 3.82 2.79 2.63 2.92 0.56", "In 8 (6 O, was 5 O) 3.76 291 227 223 240 0.75"]}, "run_times": ["r²SCAN ground state, with core levels and field gradients, in VASP, 2 runs (180 to 181 atoms): 672 to 748 s each on 16 vCPUs (AMD EPYC, Intel Xeon).", "LAK ground state, with core levels and field gradients, in VASP (181 atoms): 1,364 s on 16 vCPUs (AMD EPYC).", "HSE06 ground state, with core levels and field gradients, in VASP (181 atoms): 3,254 s on 16 vCPUs (AMD EPYC)."]}